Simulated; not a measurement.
{"formula": "MnPd5Sb", "space_group": "P4/mmm", "property": "relaxed structure and formation energy", "method": {"name": "r²SCAN", "program": "dft", "known_error": "On magnetic metals in our tests, it missed measured formation enthalpies by 0.08 eV per atom and volumes by 2% on average. Its competing phases and elements may have used one too. Put on one zero, their energies agreed within 0.13 meV per atom in nine of ten, but about one magnetic run in fifty ended in another state."}, "notes": ["A learned potential took the relaxation's first steps, and DFT finished it. No distortion of lower symmetry was looked for, except any that an order of spins or orbitals brings, so the crystal may be unstable against one.", "The values with spin–orbit coupling rest on a further run, with no atom moved and the spins started along c. All the others leave it out.", "The hull is built from a list of measured and predicted phases of these elements, in the same method. Most of those were relaxed by a learned potential and then loosely by DFT, which in a few left the potential's cell as it was.", "In our tests the cohesive energies of 22 transition metals missed by 0.4 eV per atom on average, and a compound carries its elements' errors in proportion.", "The states at the Fermi level are averaged over about 0.1 eV.", "A label such as Pd1 counts that element's sites, in the structure's order.", "The formation energy is relative to antiferromagnetic δ-Mn (lower in r²SCAN than its usual form), fcc Pd (ferromagnetic in r²SCAN, unlike the real metal; the moments lower that metal by about 10 meV per Pd atom) and rhombohedral Sb.", "Our list of phases has no other structure of this formula, so none was compared.", "r²SCAN can give a metal moments that are too large, or that the real one lacks, and can choose the wrong order."], "structure": {"cell": {"a": 3.999, "c": 7.294}, "sites": [["Mn", "1a", 0, 0, 0], ["Pd", "1c", 0.5, 0.5, 0], ["Pd", "4i", 0, 0.5, 0.2625], ["Sb", "1d", 0.5, 0.5, 0.5]], "relaxed_in": "r²SCAN", "before_relaxation": {"source": "a calculated one from the Open Quantum Materials Database", "space_group": "P4/mmm", "cell": {"a": 4.052, "c": 7.257}, "sites": [["Mn", "1a", 0, 0, 0], ["Pd", "1c", 0.5, 0.5, 0], ["Pd", "4i", 0, 0.5, 0.2621], ["Sb", "1d", 0.5, 0.5, 0.5]]}}, "values": {"formation_energy_eV_per_atom": -0.429, "energy_above_hull_meV_per_atom": 8, "cohesive_energy_eV_per_atom": 4.18, "band_gap_eV": 0.0, "states_at_fermi_level_per_eV_per_atom": 0.26, "unenhanced_sommerfeld_coefficient_mJ_per_K2_per_mol_of_atoms": 0.62, "density_g_per_cm3": 10.09, "volume_Å3_per_atom": 16.66, "magnetic_order": "ferromagnetic", "kind_of_order_is_decided_in_this_method": true, "net_moment_μB_per_formula_unit": 4.58, "formation_energy_with_spin_orbit_eV_per_atom": -0.424, "band_gap_with_spin_orbit_eV": 0.0, "states_at_fermi_level_with_spin_orbit_per_eV_per_atom": 0.27, "dimensions_of_bonding": 3, "is_polar": false, "nearest_neighbours_Å": {"Pd–Sb": 2.65, "Mn–Pd": 2.77, "Pd–Pd": 2.77}, "neighbours": {"Mn": "12 Pd (8 at 2.77 and 4 at 2.83 Å) [cuboctahedron]", "Pd1": "8 Pd at 2.77 Å and 4 Mn at 2.83 Å [cuboctahedron]", "Pd2": "2 Sb at 2.65 Å, 2 Mn at 2.77 Å and 6 Pd (2 at 2.77 and 4 at 2.83 Å)", "Sb": "8 Pd at 2.65 Å [cube]"}, "shortest_distances_of_other_pairs_Å": {"Mn–Mn": 4.0, "Sb–Sb": 4.0}, "lowest_mixture_of_other_formulas": [{"formula": "Pd20Sb7", "space_group": "R-3", "share_of_atoms": 0.526, "formation_energy_eV_per_atom": -0.439, "structure_is_from": "the Materials Project"}, {"formula": "MnPd2", "space_group": "Pnma", "share_of_atoms": 0.37, "formation_energy_eV_per_atom": -0.454, "structure_is_from": "the Materials Project"}, {"formula": "Mn3Pd12Sb", "space_group": "P4/mmm", "share_of_atoms": 0.104, "formation_energy_eV_per_atom": -0.371, "structure_is_from": "Alexandria"}], "energy_above_that_mixture_meV_per_atom": 8}, "notes_on_the_results": {"notes": ["The relaxed crystal is itself among the listed phases, one from OQMD."]}, "run_times": {"relaxation_and_ground_state": ["The learned potential PET-OMat, first guess at the structure, which DFT may not use (7 atoms): 10 s on 4 vCPUs (AMD EPYC).", "r²SCAN single point, 10 runs (spin-polarised): from 11 s (7 atoms, 72 k-points) to 36 s (7 atoms, 800 k-points) on 4 vCPUs (AMD EPYC), summing to 4.0 min.", "r²SCAN single point, 5 runs (spin-polarised): from 11 s (14 atoms, 192 k-points, light settings) to 30 s (28 atoms, 200 k-points) on 16 vCPUs (AMD EPYC), summing to 97 s.", "r²SCAN relaxation, 3 runs (spin-polarised): from 12 s (7 atoms, 384 k-points, 5 steps) to 52 s (28 atoms, 200 k-points, 4 steps) on 16 vCPUs, summing to 1.8 min.", "r²SCAN single point (28 atoms, 196 k-points, spin-polarised): 8.5 min on 16 vCPUs (AMD EPYC).", "r²SCAN single point with band energies (7 atoms, 800 k-points, bands at 175 k-points, spin-polarised): 16 s on 16 vCPUs (AMD EPYC).", "r²SCAN single point with density of states (7 atoms, 144 k-points, 1,152-point k-mesh for the density of states, spin-polarised): 27 s on 4 vCPUs (AMD EPYC).", "r²SCAN+SOC single point with density of states (7 atoms, 144 k-points, 1,152-point k-mesh for the density of states): 58 s on 16 vCPUs (AMD EPYC).", "Together these used 3.8 vCPU-hours."]}}